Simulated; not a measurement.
{"formula": "Ga2SiSe", "space_group": "I-42d", "property": "doping limits", "method": {"name": "r²SCAN supercells of the charged native defects, at one k-point, corrected for their size, and set against HSE06's band edges", "program": "VASP 6.6.1, with our DFT code for the band edges and the permittivity, and pydefect 0.10.1 for the correction", "known_error": "Where two crystals' limits differed by 0.75 eV or more, the one with the lower value had reached the higher measured carrier density in 26 of 26 p-type pairs, mostly against three oxides, and 36 of 47 n-type ones, and in wide gaps the limits can be too hopeful by 0.7 eV or more."}, "notes": ["The limits are from vacancies of Ga, Si and Se; interstitial Ga, Si and Se; the antisites Se on Si, Se on Ga, Si on Ga, Ga on Se, Si on Se and Ga on Si. Net charges are in brackets, with any spin. With its electrons paired, each is taken at its usual charges, or, if it has none, at growing charges of both signs, up to one that is too great for it, and beyond 4 only as far as its ions' full charges lead. Unpaired electrons are tried where one of those states has a level for them. A listed state needn't be the defect's stable one anywhere in the gap, and at a high charge may include carriers that the host traps beside it. The supercell has 48 atoms, and its images lie 10.7 Å apart. There, at one mean-value k-point, away from Γ, VASP relaxed 81 defect structures with PBEsol, and then, with r²SCAN, each defect's best at each charge that it held. A relaxation stops, often at its first step in the second functional, once it is predicted to gain under 4 meV more in the first or 8 meV in the second, and that gain is counted. One that runs out of steps may have up to 50 meV left. The size correction (after Kumagai and Oba) uses a static permittivity of 14.1 to 14.6 by axis.", "A limit is the Fermi level at which the first of these native defects costs nothing, and says nothing of whether a dopant dissolves or is shallow.", "The remaining notes are on the crystal's structure and ground state.", "The gap in r²SCAN is typically 20 to 30% too narrow, by our tests."], "values": {"host_band_gap_eV": 1.75, "p_type_limit_above_valence_band_eV": 0.34, "n_type_limit_below_conduction_band_eV": 0.48, "growth_for_these_limits": "the only one that competing phases leave"}, "structure": {"cell": {"a": 5.679, "c": 11.481}, "sites": [["Ga", "8d", 0.2233, 0.25, 0.125], ["Si", "4a", 0, 0, 0], ["Se", "4b", 0, 0, 0.5]], "relaxed_in": "r²SCAN", "starting_structure": "a calculated one from the Alexandria database"}, "ground_state": {"method": "r²SCAN", "program": "our DFT code", "energy_above_hull_meV_per_atom": 37, "magnetic_order": "none"}, "notes_on_the_results": {"notes": ["Aligned by the mean electrostatic potential, HSE06's valence-band top lies 0.19 eV below r²SCAN's, and its conduction-band bottom 0.19 eV above r²SCAN's, whose gap is 1.38 eV with the supercell's settings. The chemical potentials are bounded by the crystal's competing phases, calculated in our DFT code with r²SCAN at 0 K. Any lower form of its own formula is ignored. These energies put the crystal 37 meV per atom above its competing phases of other formulas, so it is taken as level with them, which narrows the chemical potentials' range or fixes them.", "p-type limit: 0.34 eV, counted from the valence-band top into the gap. With the Fermi level there, Se on Si (2+) costs nothing. This is with chemical potentials, counted from the elements at 0 K, of 0.00 eV for Ga, 0.00 eV for Si and −1.39 eV for Se, in equilibrium with elemental Ga, elemental Si and solid GaSe from the Materials Project.", "In that growth, with the Fermi level at the valence-band top, the formation energies, in the order in which the donors would pin it, are −0.67 eV for Se on Si (2+), 0.19 eV for Si on Ga (+), 1.25 eV for interstitial Ga (3+), 1.12 eV for the Se vacancy (2+), 1.70 eV for Ga on Se (3+), 1.41 eV for interstitial Ga (2+, spin 1/2), 3.02 eV for interstitial Si (4+), 1.52 eV for Ga on Se (2+, spin 1/2), 1.52 eV for the Si vacancy (2+), 2.37 eV for interstitial Si (3+, spin 1/2), 1.93 eV for interstitial Si (2+), 3.46 eV for Se on Ga (3+), 1.17 eV for Ga on Se (+), 1.35 eV for interstitial Ga (+), 2.87 eV for Se on Ga (2+, spin 1/2), 1.77 eV for the Se vacancy (+, spin 1/2), 1.92 eV for the Si vacancy (+, spin 1/2), 2.51 eV for Se on Ga (+) and 2.88 eV for interstitial Si (+, spin 1/2). Where a defect costs more at a greater charge, by these energies it never takes that charge with the Fermi level in the gap. Se on Si (2+) has 4 Ga at 2.57 Å, where Si had 4 Ga at 2.38 Å.", "n-type limit: 0.48 eV, counted from the conduction-band bottom into the gap. With the Fermi level there, Si on Se (2−) costs nothing. This is in the same growth.", "In that growth, with the Fermi level at the conduction-band bottom, the formation energies, in the order in which the acceptors would pin it, are −0.96 eV for Si on Se (2−), −0.33 eV for Ga on Si (−), −0.29 eV for Ga on Se (3−), −0.07 eV for Ga on Se (2−, spin 1/2), 0.01 eV for the Si vacancy (2−), 0.46 eV for the Si vacancy (4−), 0.53 eV for the Ga vacancy (3−), 0.54 eV for the Si vacancy (3−, spin 1/2), 0.27 eV for Si on Se (−, spin 1/2), 0.66 eV for the Ga vacancy (2−, spin 1/2), 1.01 eV for the Se vacancy (2−), 0.52 eV for Ga on Se (−), 2.71 eV for interstitial Si (3−, spin 1/2), 3.64 eV for interstitial Si (4−), 1.03 eV for the Si vacancy (−, spin 1/2), 2.11 eV for interstitial Si (2−), 2.44 eV for interstitial Se (2−), 1.69 eV for the Se vacancy (−, spin 1/2), 2.60 eV for interstitial Si (−, spin 1/2) and 2.93 eV for interstitial Se (−, spin 1/2). Where a defect costs more at a greater charge, by these energies it never takes that charge with the Fermi level in the gap. Si on Se (2−) has 4 Ga at 2.37 Å, where Se had 4 Ga at 2.56 Å.", "The Si vacancy (4+), the Si vacancy (3+), Ga on Se (5+) and Ga on Se (4+) are left out, since each doesn't hold that charge here, and takes electrons from the valence band or from distant atoms. Whether a defect holds a charge was tested only in PBEsol or r²SCAN, so a state that is left out might be held with the Fermi level between r²SCAN's band edge and HSE06's. A hole or an electron in a wide orbital that is made of a band's own states is taken to move with that band's edge from r²SCAN to HSE06. The formation energies above include that change, which is 0.37 eV for interstitial Si (4+), 0.19 eV for interstitial Si (3+, spin 1/2), 0.19 eV for interstitial Ga (2+, spin 1/2), 0.37 eV for Se on Ga (3+), 0.19 eV for Se on Ga (2+, spin 1/2), 0.37 eV for Ga on Se (3+), 0.37 eV for Ga on Se (2+, spin 1/2), 0.38 eV for interstitial Si (4−), 0.19 eV for interstitial Si (3−, spin 1/2) and 0.19 eV for Si on Se (−, spin 1/2)."]}, "run_times": {"this_property": ["Our DFT code, r²SCAN single point (8 atoms, 75 k-points): 6 s on 4 vCPUs (AMD EPYC).", "Our DFT code, HSE06 single point with band energies (8 atoms, 75 k-points, bands at 2 k-points): 37 s on 16 vCPUs (AMD EPYC).", "Our DFT code, r²SCAN single point with band energies (8 atoms, 5×5×5 k-mesh, bands at 4 k-points): 9 s on 4 vCPUs (AMD EPYC).", "Our DFT code, r²SCAN DFPT Γ-point phonons, permittivity and Born charges with their ground state (8 atoms, 147 k-points, further k-points of its own for the field's response): 42 s on 16 vCPUs (AMD EPYC).", "pydefect, finite-size charge corrections, 123 runs: 1 to 3 s each on 4 vCPUs, summing to 4.2 min.", "Its runs, timed or not, include those on the perfect crystal, and any on an element, but not those behind its hull of competing phases."]}}